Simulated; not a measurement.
{"material": "amorphous SiO₂/largely crystalline HfO₂ with an oxide layer of 75% Mg and 25% Sc", "family": "dipole layers between amorphous silica and largely crystalline hafnia", "design": {"dopant": "Mg", "codopant": "Sc", "share": 25}, "added_cations_1e14_per_cm2": {"Mg": 5.44, "Sc": 1.81}, "method": "Learned potentials made this structure. NEP89 quenched the two films, and PET-MAD relaxed them, and then, with every mass set to 25 u, melted the middle of the stack at 5000 K, held it at 3200 K for 4.5 ps, cooled it to 1400 K in 9 ps and then to 100 K, and relaxed it. r²SCAN at 500 eV (PAW, Γ point, dipole correction) then relaxed it for up to 12 steps, towards 0.12 eV/Å. Atoms tagged 0 stayed where the potentials put them, and those tagged 2 moved as one body. The undoped stacks' and crystalline oxides' values were calculated beforehand in the DFT code, with the same PAW files. A threshold shift is the vacuum step of a blank, which is the same stack with a layer of HfO₂, less this stack's.", "check_against_measurements": "This method missed its check: for six elements, differences between mean shifts were 0.32 V off, where 0.25 was allowed and predicting no change gives 0.44. That supports a large change's direction, and not its size. The other quantities are unchecked. Measured with Sc alone, in other stacks: −0.05 V for a whole film of its oxide, with fixed charge taken out (Adachi et al., ECS Transactions 11(4), 157, 2007).", "limits": "There is no silicon channel, gate metal or fixed charge, and the layer was put at the interface by hand. The potentials have no explicit long-range electrostatics. PET-MAD's energies favour large dipoles more than r²SCAN's do, so it probably exaggerates differences between layers. The slab's free faces can set its gap. The melt's height is fixed by an assumed volume for each oxide, which the added thickness mostly repeats.", "note": "This is one small glass. Its step scatters from glass to glass by 0.6 to 1.2 V, depending on the layer, so only the mean of many is a prediction. A state's shares are as the DFT code divides it among the atoms, and another division would give other shares.", "zero_of_the_shifts": "The blank only adds HfO₂ to HfO₂, which should shift nothing, yet its vacuum step lies 0.26 ± 0.05 V from that of the stack with no layer, for an unknown cause. So the zero of these shifts is unsure by about that much, and those from the blank were mostly more negative than the measured ones.", "threshold_shift_of_all_cells_V": {"mean": -0.385, "standard_error": 0.079, "cells": 128, "mean_from_the_stack_with_no_layer": -0.121}, "r2SCAN": {"vacuum_step_hafnia_less_silica_eV": -0.733, "slab_gap_eV": 4.394, "highest_filled_state_shares": {"O": 0.94, "Si": 0.0, "Hf": 0.03, "Mg": 0.01, "Sc": 0.02}, "lowest_empty_state_shares": {"O": 0.53, "Si": 0.1, "Hf": 0.2, "Mg": 0.05, "Sc": 0.13}, "threshold_shift_V": -1.089, "largest_force_left_eV_per_angstrom": 0.057, "dopants": {"Mg": {"effective_coordination_number": 4.33, "oxygen_bond_angstrom": 2.043, "share_of_its_oxygens_on_Si": 0.48, "share_of_its_oxygens_on_Hf": 0.57}, "Sc": {"effective_coordination_number": 4.77, "oxygen_bond_angstrom": 2.086, "share_of_its_oxygens_on_Si": 0.12, "share_of_its_oxygens_on_Hf": 0.62}}, "Si_O_Si_bridges": 42, "oxygens_on_one_Si": 12, "O_O_bonds": 0}, "structure_from_the_learned_potentials": {"cell_angstrom": [10.5, 10.5, 28.0], "elements": "O O Si O O O O O O Si Si Si Si O O Si O Si O O O Si Si O O Si O O Si O O O O Si O Si Si O O Si O O O O O O O O Si O O O Si O O O O Si Si Si Si O Si Si O O O O O Si O O Hf O O Hf O Hf Hf O O O Hf Hf O O Hf O Hf O Hf O O O Hf O Hf O O O O O Hf O O O O O O O O O O O O O O O O Hf O O Hf Hf O O O Hf O O Hf Hf O O O Hf O O Hf Hf O Hf Hf Hf O Mg O O Mg Mg O O O Mg O O Sc Sc Mg Mg O", "tags": "11001001010010001110111011101010100111100110100101100101011000010011101021212121212121112222221211111221222211121111211111121122221122221221212211111111111111111", "positions_angstrom": [[0.387, 8.742, 14.576], [4.632, 8.478, 9.932], [0.344, 5.976, 6.2], [9.718, 9.804, 5.388], [4.412, 3.143, 10.58], [4.152, 6.838, 7.886], [7.251, 0.693, 5.272], [9.266, 1.95, 9.668], [0.529, 8.757, 7.507], [3.756, 10.362, 12.812], [0.458, 9.596, 8.879], [3.5, 6.407, 6.459], [7.092, 4.176, 13.102], [6.832, 5.11, 6.75], [0.654, 3.058, 7.931], [5.507, 4.121, 6.618], [7.092, 0.13, 9.714], [9.268, 8.424, 11.302], [8.125, 5.553, 9.155], [6.113, 8.684, 7.892], [1.116, 2.577, 10.607], [5.606, 3.722, 9.652], [7.361, 5.822, 10.562], [4.323, 5.068, 6.003], [0.956, 4.066, 13.079], [1.807, 8.604, 11.327], [5.832, 6.941, 11.861], [5.189, 3.599, 8.126], [0.321, 2.104, 9.247], [5.562, 2.706, 5.746], [5.882, 5.27, 10.035], [8.28, 10.356, 7.476], [4.81, 1.034, 12.253], [6.818, 10.139, 8.159], [4.544, 0.043, 5.356], [0.84, 7.398, 15.298], [4.472, 2.657, 12.107], [4.877, 9.143, 12.542], [9.633, 9.258, 9.896], [5.759, 1.071, 5.909], [3.595, 9.379, 7.507], [8.326, 7.103, 11.023], [6.863, 2.755, 9.916], [9.48, 6.137, 7.129], [6.645, 8.084, 15.103], [8.721, 3.647, 7.48], [3.735, 7.748, 5.497], [1.701, 9.012, 9.765], [0.486, 8.895, 5.873], [7.96, 1.3, 11.864], [7.714, 4.718, 11.717], [1.92, 6.02, 6.677], [4.563, 8.34, 8.311], [8.14, 3.229, 13.904], [1.916, 9.595, 5.428], [5.61, 3.496, 12.92], [0.292, 7.362, 5.303], [4.603, 7.87, 11.444], [7.838, 1.528, 10.277], [8.717, 0.44, 6.004], [3.476, 9.358, 5.878], [0.119, 4.393, 5.721], [10.071, 3.192, 6.715], [1.347, 2.705, 12.271], [9.642, 1.796, 6.003], [0.574, 0.648, 8.503], [2.391, 9.992, 12.026], [3.004, 7.516, 11.637], [9.675, 0.698, 15.089], [8.234, 5.179, 7.617], [8.333, 9.03, 12.541], [5.866, 0.78, 7.506], [6.523, 5.946, 21.201], [4.891, 2.914, 17.109], [4.774, 7.059, 20.91], [1.482, 4.422, 15.047], [6.522, 4.572, 22.673], [4.836, 4.418, 18.574], [1.276, 3.282, 22.301], [6.461, 0.441, 19.081], [3.025, 4.573, 22.672], [4.889, 0.374, 16.953], [8.275, 8.532, 22.297], [3.161, 1.735, 17.176], [1.277, 9.787, 20.714], [8.033, 3.092, 16.81], [8.209, 4.395, 18.627], [2.499, 2.851, 15.638], [3.023, 5.946, 21.198], [3.024, 9.822, 22.673], [10.024, 0.699, 21.197], [10.024, 4.575, 22.674], [3.024, 2.132, 22.728], [6.524, 7.382, 22.726], [1.183, 9.558, 18.559], [1.276, 4.536, 20.717], [3.038, 6.83, 17.288], [10.007, 5.617, 19.061], [10.233, 6.115, 15.207], [10.024, 0.49, 18.86], [10.342, 3.406, 15.678], [8.272, 4.537, 20.718], [8.275, 3.282, 22.3], [6.597, 3.128, 18.964], [10.024, 2.134, 22.725], [3.023, 7.381, 22.723], [4.774, 1.81, 20.91], [10.024, 7.385, 22.725], [10.092, 3.128, 18.392], [1.284, 0.567, 16.882], [6.484, 8.454, 18.466], [8.273, 9.786, 20.713], [1.073, 7.834, 16.923], [10.041, 8.478, 19.007], [3.416, 10.409, 14.376], [4.406, 8.334, 16.746], [8.274, 7.061, 20.909], [3.058, 5.666, 19.071], [8.668, 8.459, 16.855], [6.501, 1.76, 17.524], [3.04, 0.405, 18.943], [8.108, 0.466, 17.076], [9.875, 1.599, 16.98], [6.524, 0.696, 21.2], [2.834, 3.088, 18.591], [6.536, 5.614, 19.085], [10.024, 9.825, 22.666], [1.275, 8.532, 22.297], [4.774, 9.784, 20.716], [1.276, 1.813, 20.91], [8.268, 9.501, 18.579], [1.205, 4.285, 18.698], [4.775, 4.534, 20.715], [6.525, 2.132, 22.726], [6.525, 9.823, 22.672], [4.775, 8.53, 22.299], [2.9, 8.353, 18.727], [8.274, 1.813, 20.909], [3.024, 0.696, 21.201], [8.723, 4.606, 15.435], [1.274, 7.062, 20.908], [4.702, 9.47, 18.548], [10.023, 5.947, 21.201], [4.775, 3.281, 22.299], [0.328, 8.115, 11.818], [9.192, 1.665, 13.411], [1.629, 5.189, 17.01], [4.775, 5.766, 17.093], [1.077, 0.127, 14.559], [9.795, 7.03, 17.659], [2.958, 2.647, 12.611], [2.241, 6.569, 15.028], [0.608, 1.459, 12.986], [6.76, 10.427, 12.551], [6.736, 0.1, 14.514], [8.181, 5.715, 17.033], [5.19, 9.53, 15.28], [8.375, 9.566, 15.237], [6.443, 7.064, 16.967], [7.066, 7.297, 13.359], [7.226, 5.452, 14.141]]}, "structure_after_r2SCAN": {"cell_angstrom": [10.5, 10.5, 28.0], "elements": "O O Si O O O O O O Si Si Si Si O O Si O Si O O O Si Si O O Si O O Si O O O O Si O Si Si O O Si O O O O O O O O Si O O O Si O O O O Si Si Si Si O Si Si O O O O O Si O O Hf O O Hf O Hf Hf O O O Hf Hf O O Hf O Hf O Hf O O O Hf O Hf O O O O O Hf O O O O O O O O O O O O O O O O Hf O O Hf Hf O O O Hf O O Hf Hf O O O Hf O O Hf Hf O Hf Hf Hf O Mg O O Mg Mg O O O Mg O O Sc Sc Mg Mg O", "tags": "11001001010010001110111011101010100111100110100101100101011000010011101021212121212121112222221211111221222211121111211111121122221122221221212211111111111111111", "positions_angstrom": [[0.389, 8.839, 14.34], [4.6, 8.521, 9.919], [0.344, 5.976, 6.2], [9.718, 9.804, 5.388], [4.373, 3.181, 10.523], [4.152, 6.838, 7.886], [7.251, 0.693, 5.272], [9.263, 1.967, 9.63], [0.529, 8.757, 7.507], [3.686, 10.392, 12.702], [0.458, 9.596, 8.879], [3.5, 6.407, 6.459], [7.023, 4.204, 13.015], [6.832, 5.11, 6.75], [0.654, 3.058, 7.931], [5.507, 4.121, 6.618], [7.079, 0.148, 9.706], [9.255, 8.441, 11.27], [8.096, 5.604, 9.133], [6.113, 8.684, 7.892], [1.156, 2.598, 10.521], [5.592, 3.754, 9.639], [7.303, 5.88, 10.524], [4.323, 5.068, 6.003], [0.892, 4.144, 12.871], [1.773, 8.55, 11.283], [5.813, 6.966, 11.784], [5.189, 3.599, 8.126], [0.321, 2.101, 9.222], [5.562, 2.706, 5.746], [5.838, 5.313, 9.977], [8.28, 10.356, 7.476], [4.738, 1.036, 12.101], [6.818, 10.139, 8.159], [4.544, 0.043, 5.356], [0.789, 7.482, 15.055], [4.426, 2.666, 12.033], [4.808, 9.154, 12.503], [9.627, 9.29, 9.881], [5.759, 1.071, 5.909], [3.595, 9.379, 7.507], [8.263, 7.16, 10.993], [6.855, 2.792, 9.89], [9.48, 6.137, 7.129], [6.608, 8.151, 14.949], [8.721, 3.647, 7.48], [3.735, 7.748, 5.497], [1.693, 8.957, 9.722], [0.486, 8.895, 5.873], [7.943, 1.329, 11.807], [7.663, 4.756, 11.645], [1.92, 6.02, 6.677], [4.563, 8.34, 8.311], [8.116, 3.286, 13.764], [1.916, 9.595, 5.428], [5.563, 3.489, 12.855], [0.292, 7.362, 5.303], [4.56, 7.877, 11.412], [7.829, 1.562, 10.23], [8.717, 0.44, 6.004], [3.476, 9.358, 5.878], [0.119, 4.393, 5.721], [10.071, 3.192, 6.715], [1.338, 2.755, 12.168], [9.642, 1.796, 6.003], [0.574, 0.648, 8.503], [2.333, 9.961, 11.943], [2.977, 7.474, 11.594], [9.617, 0.761, 14.896], [8.234, 5.179, 7.617], [8.336, 9.078, 12.506], [5.866, 0.78, 7.506], [6.437, 6.032, 20.935], [4.819, 2.985, 16.85], [4.688, 7.146, 20.644], [1.446, 4.508, 14.83], [6.435, 4.659, 22.407], [4.743, 4.482, 18.308], [1.189, 3.369, 22.035], [6.371, 0.526, 18.828], [2.939, 4.66, 22.406], [4.832, 0.443, 16.717], [8.188, 8.619, 22.031], [3.105, 1.799, 16.919], [1.19, 9.874, 20.449], [7.976, 3.182, 16.587], [8.123, 4.478, 18.385], [2.447, 2.943, 15.401], [2.936, 6.032, 20.933], [2.937, 9.909, 22.407], [9.938, 0.786, 20.931], [9.938, 4.662, 22.408], [2.938, 2.219, 22.462], [6.438, 7.469, 22.46], [1.111, 9.625, 18.311], [1.189, 4.623, 20.452], [2.957, 6.913, 17.058], [9.932, 5.7, 18.811], [10.163, 6.222, 14.949], [9.951, 0.571, 18.602], [10.308, 3.489, 15.464], [8.186, 4.624, 20.452], [8.188, 3.368, 22.035], [6.507, 3.213, 18.709], [9.938, 2.221, 22.459], [2.937, 7.468, 22.458], [4.688, 1.897, 20.645], [9.938, 7.472, 22.459], [10.01, 3.213, 18.161], [1.222, 0.652, 16.625], [6.417, 8.548, 18.188], [8.186, 9.873, 20.447], [1.011, 7.918, 16.678], [9.975, 8.556, 18.781], [3.355, 10.512, 14.257], [4.316, 8.403, 16.522], [8.187, 7.148, 20.644], [2.974, 5.745, 18.812], [8.672, 8.57, 16.613], [6.428, 1.838, 17.274], [2.968, 0.488, 18.681], [8.027, 0.551, 16.843], [9.794, 1.679, 16.763], [6.437, 0.783, 20.935], [2.747, 3.167, 18.308], [6.444, 5.709, 18.803], [9.937, 9.912, 22.401], [1.189, 8.619, 22.031], [4.687, 9.87, 20.45], [1.189, 1.9, 20.644], [8.202, 9.583, 18.326], [1.12, 4.362, 18.448], [4.689, 4.621, 20.45], [6.438, 2.219, 22.461], [6.438, 9.91, 22.406], [4.688, 8.616, 22.034], [2.818, 8.432, 18.5], [8.187, 1.9, 20.644], [2.937, 0.783, 20.936], [8.698, 4.693, 15.248], [1.187, 7.149, 20.643], [4.625, 9.552, 18.309], [9.937, 6.034, 20.936], [4.689, 3.368, 22.033], [0.296, 8.039, 11.742], [9.202, 1.762, 13.27], [1.531, 5.288, 16.77], [4.674, 5.819, 16.825], [1.044, 0.21, 14.444], [9.737, 7.118, 17.424], [2.932, 2.7, 12.567], [2.189, 6.649, 14.786], [0.604, 1.506, 12.862], [6.72, 10.456, 12.408], [6.659, 0.179, 14.344], [8.141, 5.819, 16.813], [5.141, 9.579, 15.092], [8.316, 9.651, 15.01], [6.36, 7.091, 16.767], [7.055, 7.318, 13.263], [7.113, 5.482, 14.042]]}, "run_times": ["melt and quench of 2 cells with the learned potential PET-MAD, 64 runs (161 atoms): 1,972 to 5,791 s each on 4 vCPUs (AMD EPYC, Intel Xeon).", "r²SCAN relaxation, 128 runs (161 atoms): 85 to 767 s each on 16 vCPUs (AMD EPYC, Intel Xeon).", "HSE06 single point, 4 runs (161 atoms): 411 to 1,130 s each on 16 vCPUs (AMD EPYC, Intel Xeon)."]}